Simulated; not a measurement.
{"material": "amorphous Hf₂Si₂O₅N₂", "defect": "Zr in place of Hf", "method": "These results are calculated by density functional theory, in the hybrid HSE06 unless a key names another functional. The film is modelled by 6 periodic cells, with no surface, which were chosen from 12 for a low energy, a wide gap and few dangling bonds. First the learned potential PET-MAD-S 1.6 quenched them from the melt at about 70 K/ps, with springs to keep hot anions from pairing. r²SCAN then aged each by keeping whichever of over 100 local disturbances lowered it, and r²SCAN+rVV10 relaxed it to zero stress. Plain r²SCAN then relaxed its atoms once more. Each site is a random Hf atom of a cell. The film only relaxes about the defect, and isn't melted or annealed with it, so an impurity that was there during growth may be bonded otherwise. Our plane-wave PAW DFT code relaxed each charge at fixed volume and spin, first in r²SCAN (500 eV) from distorted starts and from the neighbouring charges' structures, and then in HSE06 (450 eV) from the best of those, at Γ. Spin–orbit coupling and zero-point motion are left out. Charged cells have Kumagai and Oba's correction, and vertical levels that of Gake et al., both in our own code, with the film's dielectric constants from perturbation theory in r²SCAN, at Γ in one to three of its cells.", "known_error": "In our tests, mostly on vacancies, H and main-group guests in oxides and nitrides, a site's thermodynamic level in HSE06 moved by 0.05 eV in VASP at the same structures (root mean square), by 0.2 in a cell four times as large, and by 0.2 with 60% more starts, which moved a mean of six sites by 0.1. Most hardly moved, and a few by 1 eV or more. Those starts moved HSE06's vertical levels by 0.4 eV, and formation energies in both HSE06 and r²SCAN by 0.2, apart from two sites in Si₃N₄. Where we compared them, HSE06's gaps of such cells lay from about 1.5 eV under measured ones (SiO₂ and AlN) to about 1 over (Nb₂O₅), so whether a level near an edge is in a real film's gap isn't settled.", "check_against_measurements": "We found no measured level of an identified defect in an amorphous nitride. In HSE06, eleven vertical levels in amorphous oxides were 0.9 eV from measured absorption, photoemission and detrapping energies (root mean square), which misses our bar of 0.6, though an absorption also has the attraction that these leave out. The error in a change was 1.2 eV, against 2.1 for predicting none. HSE06's thermodynamic levels in two silicate glasses failed against redox potentials in melts: under 80% of pairs were in order, and changes were worse than predicting none. A melt compensates each charge and these cells don't, and the errors follow the defect's charge, by about 1 eV for each unit.", "definitions": "A level is the Fermi level at which two relaxed charges are equal in energy, whatever barrier lies between them. A vertical level keeps the atoms of its first charge, and has no attraction between electron and hole. Each method's edges are its own highest filled and lowest empty levels of the same cell with nothing added. They can be tail states, and they and the film's own traps can lie on the miscoordinated atoms that a fast quench leaves. U is the level at which a charge gains an electron less that at which it loses one. It is given only at sites where every carrier is on or beside the defect, and the spin on the Zr changes in both steps with no bond between anions made or broken, so its mean needn't be the difference of the mean levels. A carrier counts as spread if under about half of it lies in a sphere of 15 atoms' volume. So small a cell can't hold a shallow, hydrogen-like state. A state with no unpaired electron is spin-restricted. Each method has its own state of each charge, which is the lowest that it found, except that one with a spread carrier has to be 0.7 eV lower to count, and one with a carrier trapped elsewhere 0.5 eV. Charges that weren't tried can be lower, as the film itself can trap further carriers. A bond is any contact within 0.45 Å of the covalent radii's sum that no third atom bridges at over 80°. Formation energies have the Fermi level at the method's own valence edge, and exchange atoms with ω-Zr and hcp Hf. They leave out what the glass itself gained, where undoing the defect shows a gain. If the Zr held all the change, its formal valence would be the charge plus 4.", "charges_tried": ["+1", "0", "−1"], "sites": 6, "levels": [{"charges": "+1/0", "above_valence_edge_in_hse06_ev": {"mean": 0.73, "standard_deviation": 0.16, "sites": 6}, "below_conduction_edge_in_hse06_ev": {"mean": 3.65, "standard_deviation": 0.28, "sites": 6}, "above_valence_edge_by_site_in_hse06_ev": [0.77, 0.56, 0.92, 0.89, 0.52, 0.75], "above_valence_edge_where_all_carriers_are_on_or_beside_the_defect_in_hse06_ev": {"mean": 0.66, "standard_deviation": 0.14, "sites": 2}, "above_valence_edge_in_r2scan_ev": {"mean": 0.12, "standard_deviation": 0.19, "sites": 6}, "notes_on_hse06": ["At 4 of the 6 sites a carrier lies mainly on the film's atoms beyond the defect's first neighbours at charge +1, in a trap that the film has anyway or that the defect made.", "At 2 of the 6 sites the spin changes on the atoms beside the Zr, and hardly on the Zr itself."]}, {"charges": "0/−1", "above_valence_edge_in_hse06_ev": {"mean": 3.82, "standard_deviation": 0.26, "sites": 6}, "below_conduction_edge_in_hse06_ev": {"mean": 0.57, "standard_deviation": 0.16, "sites": 6}, "above_valence_edge_by_site_in_hse06_ev": [4.04, 3.43, 3.69, 4.04, 4.03, 3.67], "above_valence_edge_where_all_carriers_are_on_or_beside_the_defect_in_hse06_ev": {"mean": 3.89, "standard_deviation": 0.19, "sites": 5}, "above_valence_edge_in_r2scan_ev": {"mean": 3.15, "standard_deviation": 0.25, "sites": 6}, "notes_on_hse06": ["At 1 of the 6 sites a carrier lies mainly on the film's atoms beyond the defect's first neighbours at charge −1, in a trap that the film has anyway or that the defect made."]}], "vertical_levels": [{"from_charge": "+1", "to_charge": "0", "above_valence_edge_in_hse06_ev": {"mean": 1.88, "standard_deviation": 0.12, "sites": 2}, "below_conduction_edge_in_hse06_ev": {"mean": 2.34, "standard_deviation": 0.05, "sites": 2}, "above_valence_edge_by_site_in_hse06_ev": [null, 1.8, null, null, null, 1.97], "notes_on_hse06": ["At 4 of the 6 sites there is no value, as a carrier lay away from the defect, the orbital nearest the gap wasn't the defect's, the changed state wasn't found on it, or a calculation failed. The mean leaves such sites out."]}, {"from_charge": "0", "to_charge": "−1", "above_valence_edge_in_hse06_ev": {"mean": 4.48, "sites": 1}, "below_conduction_edge_in_hse06_ev": {"mean": -0.17, "sites": 1}, "above_valence_edge_by_site_in_hse06_ev": [null, null, 4.48, null, null, null], "notes_on_hse06": ["At 5 of the 6 sites there is no value, as a carrier lay away from the defect, the orbital nearest the gap wasn't the defect's, the changed state wasn't found on it, or a calculation failed. The mean leaves such sites out.", "At 1 of the 6 sites it lies within the conduction band."]}, {"from_charge": "−1", "to_charge": "0", "above_valence_edge_in_hse06_ev": {"mean": 2.83, "standard_deviation": 0.19, "sites": 5}, "below_conduction_edge_in_hse06_ev": {"mean": 1.6, "standard_deviation": 0.18, "sites": 5}, "above_valence_edge_by_site_in_hse06_ev": [2.88, null, 2.71, 3.02, 2.99, 2.57], "notes_on_hse06": ["At 1 of the 6 sites there is no value, as a carrier lay away from the defect, the orbital nearest the gap wasn't the defect's, the changed state wasn't found on it, or a calculation failed. The mean leaves such sites out."]}], "states_in_hse06": [{"charge": "+1", "sites_by_where_its_carriers_lie": {"some trapped elsewhere in the film": 4, "on or beside the defect": 2}, "sites_where_it_is_the_lowest_of_the_charges_tried_somewhere_in_the_gap": 6, "sites_by_unpaired_electrons": {"1": 6}, "sites_by_element_with_most_spin": {"N": 6}, "the_guests_spin_and_bonds_are_of": "the 2 of these sites with no carrier elsewhere", "spin_on_the_added_Zr_where_the_state_has_unpaired_electrons": {"mean": 0.0, "standard_deviation": 0.0, "sites": 2}, "bonds_of_the_added_Zr": {"O": {"mean_number": 4.0, "mean_length_angstrom": 2.13}, "N": {"mean_number": 1.5, "mean_length_angstrom": 2.18}}, "formation_energy_in_r2scan_ev": {"mean": 0.02, "standard_deviation": 0.16, "sites": 6}}, {"charge": "0", "sites_where_it_is_the_lowest_of_the_charges_tried_somewhere_in_the_gap": 6, "sites_by_unpaired_electrons": {"0": 6}, "bonds_of_the_added_Zr": {"O": {"mean_number": 3.5, "mean_length_angstrom": 2.17}, "N": {"mean_number": 2.2, "mean_length_angstrom": 2.19}}, "formation_energy_in_r2scan_ev": {"mean": 0.15, "standard_deviation": 0.05, "sites": 6}}, {"charge": "−1", "sites_by_where_its_carriers_lie": {"on or beside the defect": 5, "some trapped elsewhere in the film": 1}, "sites_where_it_is_the_lowest_of_the_charges_tried_somewhere_in_the_gap": 6, "sites_by_unpaired_electrons": {"1": 6}, "sites_by_element_with_most_spin": {"Hf": 3, "Zr": 3}, "the_guests_spin_and_bonds_are_of": "the 5 of these sites with no carrier elsewhere", "spin_on_the_added_Zr_where_the_state_has_unpaired_electrons": {"mean": 0.45, "standard_deviation": 0.24, "sites": 5}, "bonds_of_the_added_Zr": {"O": {"mean_number": 3.2, "mean_length_angstrom": 2.18}, "N": {"mean_number": 2.4, "mean_length_angstrom": 2.23}, "Hf": {"mean_number": 0.2, "mean_length_angstrom": 3.79}}, "formation_energy_in_r2scan_ev": {"mean": 3.3, "standard_deviation": 0.21, "sites": 6}}], "film": {"cells": 6, "atoms_in_a_cell": {"Hf": 20, "N": 20, "O": 50, "Si": 20}, "atoms_of_all_its_cells_by_number_of_bonds_in_r2scan": {"Hf": {"4": 2, "5": 24, "6": 61, "7": 29, "8": 3, "9": 1}, "N": {"3": 69, "4": 50, "5": 1}, "O": {"2": 114, "3": 172, "4": 14}, "Si": {"4": 116, "5": 4}}, "density_in_r2scan_rvv10_g_per_cm3": 6.23, "static_dielectric_constant_in_r2scan": 11.96, "electronic_dielectric_constant_in_r2scan": 3.82, "gap_in_hse06_ev": 4.39, "gap_in_r2scan_ev": 3.43, "cells_found_to_trap_one_hole_stably_with_nothing_added_in_hse06": "6 of 6", "level_of_that_hole_above_valence_edge_in_hse06_ev": {"mean": 0.72, "standard_deviation": 0.17, "sites": 6}, "cells_found_to_trap_one_electron_stably_with_nothing_added_in_hse06": "6 of 6", "level_of_that_electron_above_valence_edge_in_hse06_ev": {"mean": 3.81, "standard_deviation": 0.25, "sites": 6}}, "run_times": ["a batch of r²SCAN relaxations in our DFT code, 58 runs (110 atoms): 11 to 722 s each on 16 vCPUs (AMD EPYC).", "a batch of HSE06 relaxations in our DFT code, 30 runs (110 atoms): 47 to 1,110 s each on 16 vCPUs (AMD EPYC).", "a batch of HSE06 single points in our DFT code, 6 runs (110 atoms): 39 to 122 s each on 16 vCPUs (AMD EPYC)."]}